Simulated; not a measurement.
{"formula": "Na3CrPu2Te6", "space_group": "C2/m", "property": "magnetic ground state among collinear orders", "method": {"name": "r²SCAN+rVV10", "program": "dft", "known_error": "On compounds of Ce, Yb and the actinides in our tests, it told rightly whether a magnet has a net moment or is an antiferromagnet in 29 of 41, and gave moments to 30 of 43 that have no magnetic order."}, "notes": ["The moments are spins alone, and a site's is that within a sphere whose radius is about 0.4 of its atom's shortest bond.", "A label such as Te1 counts that element's sites, in the structure's order.", "The values with spin–orbit coupling rest on a further run, with no atom moved and the spins started along c. All the others leave it out. A small change in an actinide's spin doesn't show that the coupling matters little.", "A partly filled 5f shell has several states in r²SCAN, and a calculation can end in one that is up to 0.1 eV per atom above the lowest, with another gap and another ranking of the magnetic orders. In our tests, r²SCAN's volumes for metals with moments on plutonium ran from 6% too small to 10% too large.", "The moments on plutonium are the spins alone, without the orbital moment, which opposes the spin and is usually as large or larger. The real moments on plutonium, and their order, may be quite different, and in many such metals they vanish. With five 5f electrons plutonium's real moment is about 1 μB at most, and with six it is zero, so a larger spin here doesn't mean a larger real moment."], "caution": "Some of these results are doubtful; see the notes after them.", "structure": {"cell": {"a": 7.519, "b": 13.228, "c": 7.763, "beta": 109.35}, "sites": [["Na", "2a", 0, 0, 0], ["Na", "4g", 0, 0.3252, 0], ["Cr", "2d", 0, 0.5, 0.5], ["Pu", "4h", 0, 0.1647, 0.5], ["Te", "4i", 0.2721, 0, 0.7299], ["Te", "8j", 0.2274, 0.3475, 0.7263]], "relaxed_in": "r²SCAN+rVV10", "starting_structure": "a calculated one from the Alexandria database"}, "values": {"magnetic_order": "ferromagnetic", "kind_of_order_is_decided_in_this_method": false, "net_moment_μB_per_formula_unit": 13.0, "magnetisation_T": 0.42, "site_moments_μB": {"Cr": 3.33, "Pu": 4.95, "Te1": -0.11, "Te2": -0.11}, "with_spin_orbit": {"sizes_of_spin_moments_μB": {"Cr": 3.37, "Pu": 4.76}, "net_spin_moment_μB_per_formula_unit": 12.74}, "without_it_on_the_same_k_points": {"sizes_of_spin_moments_μB": {"Cr": 3.33, "Pu": 4.95}, "net_spin_moment_μB_per_formula_unit": 13.0}, "list_of_orders": [{"order": "spins opposed in none of the Cr–Pu pairs at 4.35 Å, none of the Pu–Pu pairs at 4.38 Å and all of the Cr–Pu pairs at 7.73 Å", "energy_meV_per_magnetic_atom": 0.0}, {"order": "parallel spins", "energy_meV_per_magnetic_atom": 0}, {"order": "spins opposed in half of the Cr–Pu pairs at 4.35 Å, half of the Pu–Pu pairs at 4.38 Å and all of the Cr–Pu pairs at 7.73 Å", "energy_meV_per_magnetic_atom": 8.7}, {"order": "Cr opposed to Pu (spins opposed in all of the Cr–Pu pairs at 4.35 Å, none of the Pu–Pu pairs at 4.38 Å and all of the Cr–Pu pairs at 7.73 Å)", "energy_meV_per_magnetic_atom": 29}]}, "ground_state": {"method": "r²SCAN+rVV10", "program": "dft", "energy_above_hull_meV_per_atom": 41}, "notes_on_the_results": {"notes": ["By their coarse meshes of k-points, the list's energies can be several meV off.", "The magnetic order is undecided, since the lowest states are too close to rank with confidence. One of them has opposed spins and no net moment, and the values are for another.", "No state is clearly lower than this one, of those found from 12 collinear starts. The list's distances and energies, per Cr or Pu atom, are from rougher runs with fewer k-points, on the structure relaxed from parallel spins. With the full k-points, and relaxed only where that promised a gain, the best other state lies 0.1 meV per Cr or Pu atom lower. That is so slight that parallel spins are shown by convention. The list leaves out further states, from +10.5 up.", "Calculated moments can open a gap as narrow as this crystal's in one that is really a metal, as r²SCAN's do in TaSe₂, though a real gap may also be wider."]}}